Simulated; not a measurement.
{"formula": "Ca2Pd2Sb", "space_group": "C2/c", "property": "surface energy and work function", "of": {"face": "(1 1 0)", "terminations": ["2 Ca, with Pd at 1.19 Å beneath it as cut", "Pd, with Ca at 0.27 Å beneath it as cut"]}, "method": {"name": "r²SCAN on a slab", "program": "dft", "known_error": "In our r²SCAN tests, work functions were 0.2 eV too low on average and up to 0.7 (37 faces of 16 crystals), and five elements' mean surface energies within 21% of measurement; compounds' are untested."}, "notes": ["The surface stress is rough: in our test on one face of a metal, it went from 0.8 to 1.9 N/m with the mesh and the thickness.", "The cut breaks 17.4 Ca–Pd (2.99 to 3.22 Å), 10.9 Ca–Sb (3.26 to 3.43 Å), 8.7 Ca–Ca (3.61 to 3.80 Å) and 2.2 Pd–Pd (2.73 Å) bonds per nm², for the two new faces together.", "The slab's two sides differ, so its energy and stress are their means, and any pair of numbers is in the order of the terminations.", "The slab is bare and stoichiometric. A learned potential (PET-OMat) chose its cut and starting positions, from which r²SCAN relaxed it, with its middle held. A reconstruction may have been missed, and no other thickness was tried.", "The values leave out spin–orbit coupling."], "values": {"mean_surface_energy_J_per_m2": 1.03, "work_function_eV": [2.76, 3.62], "mean_tensile_surface_stress_averaged_over_directions_N_per_m": 0.5, "outer_atoms_move_out_from_slab_middle_A": [{"Ca": -0.15}, {"Pd": -0.17}]}, "structure": {"cell": {"a": 9.951, "b": 5.66, "c": 8.228, "beta": 103.85}, "sites": [["Ca", "8f", 0.1506, 0.1478, 0.1516], ["Pd", "8f", 0.1309, 0.3744, 0.4918], ["Sb", "4e", 0, 0.6754, 0.25]], "relaxed_in": "r²SCAN", "starting_structure": "a calculated one, made by putting other elements into a structure from the Materials Project or the Crystallography Open Database and relaxing it with the learned potential PET-OMat", "slab": {"atoms": 30, "thickness_A": 14.7, "surface_cell": {"a": 5.72, "b": 8.23, "gamma": 102.0}}}, "ground_state": {"method": "r²SCAN", "program": "dft", "energy_above_hull_meV_per_atom": 34, "magnetic_order": "none"}, "notes_on_the_results": {"notes": ["Another cut of this face gives 0.94 J/m²."]}, "run_times": {"this_property": ["The learned potential PET-OMat, first guess at the structure, which DFT may not use (10 atoms): 8 s on 4 vCPUs (Intel Xeon).", "The learned potential PET-OMat, screening and relaxations of candidate slabs, 3 runs (at most 112 atoms): from 52 s (1 face) to 3.5 min (15 faces) on 16 vCPUs (AMD EPYC), summing to 5.5 min.", "r²SCAN relaxation in a fixed cell, 6 runs (cell with vacuum): from 41 s (30 atoms, 35 k-points, 5 steps) to 3.6 min (40 atoms, 28 k-points, 5 steps) on 16 vCPUs, summing to 11 min.", "r²SCAN single point, 3 runs: from 3.7 min (10 atoms, 980 k-points) to 4.9 min (30 atoms, 70 k-points, cell with vacuum) on 4 vCPUs (Intel Xeon), summing to 12 min.", "r²SCAN single point, 8 runs: from 28 s (10 atoms, 960 k-points) to 3.8 min (20 atoms, 540 k-points) on 16 vCPUs, summing to 17 min.", "Together these used 9.9 vCPU-hours.", "These runs were for 6 cuts of its faces together."]}}